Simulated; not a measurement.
{"formula": "Hf2Co2Ir2InAl", "space_group": "P-4m2", "property": "magnetic ground state among collinear orders", "method": {"name": "r²SCAN", "program": "dft", "known_error": "On metals of V to Ni other than oxides and halides in our tests, it told rightly whether a magnet has a net moment or is an antiferromagnet in 82 of 96, made strong magnets' net moments 14% too large on average, and gave moments to 13 of 22 that have no magnetic order. Its competing phases and elements may have used any of our builds. Put on one zero, their energies agreed within 0.13 meV per atom in nine of ten, but about one magnetic run in fifty ended in another state."}, "notes": ["The moments are spins alone, and a site's is that within a sphere whose radius is about 0.4 of its atom's shortest bond.", "The values with spin–orbit coupling rest on a further run, with no atom moved and the spins started along c. All the others leave it out.", "Plain r²SCAN's moments in the antiferromagnetic metals that we tested were about right where the measured ones are large, but 1 to 2 μB too high where those are about 2 μB or less. Plain r²SCAN also gives moments, small or large, to many metals that have no magnetic order."], "caution": "Some of these results are doubtful; see the notes after them.", "values": {"magnetic_order": "antiferromagnetic", "kind_of_order_is_decided_in_this_method": true, "net_moment_μB_per_formula_unit": 0.0, "site_moments_μB": {"Co": [1.49, -1.49], "Ir": [0.1, -0.1]}, "with_spin_orbit": {"sizes_of_spin_moments_μB": {"Co": 1.5}}, "without_it_on_the_same_k_points": {"sizes_of_spin_moments_μB": {"Co": 1.5}}, "list_of_orders": [{"order": "the ground state's order (spins opposed in all of the Co–Co pairs at 4.37 Å, all at 4.54 Å and none at 6.32 Å)", "energy_meV_per_magnetic_atom": -29}, {"order": "spins opposed in half of the Co–Co pairs at 4.37 Å, half at 4.54 Å and none at 6.32 Å", "energy_meV_per_magnetic_atom": -28}, {"order": "parallel spins", "energy_meV_per_magnetic_atom": 0}, {"order": "spins opposed in half of the Co–Co pairs at 4.37 Å, half at 4.54 Å and all at 6.32 Å", "energy_meV_per_magnetic_atom": 44}]}, "structure": {"cell": {"a": 4.438, "c": 6.317}, "sites": [["Hf", "1a", 0, 0, 0], ["Hf", "1c", 0.5, 0.5, 0.5], ["Co", "2g", 0, 0.5, 0.2595], ["Ir", "2g", 0, 0.5, 0.7378], ["In", "1b", 0.5, 0.5, 0], ["Al", "1d", 0, 0, 0.5]], "relaxed_in": "r²SCAN", "starting_structure": "a calculated one from the Open Quantum Materials Database"}, "ground_state": {"method": "r²SCAN", "program": "dft", "energy_above_hull_meV_per_atom": 0}, "notes_on_the_results": {"notes": ["By their coarse meshes of k-points, the list's energies can be several meV off.", "Spins are opposed in all of the Co–Co pairs at 4.37 Å and in none at 4.44 Å. The spins form alternating (001) layers, 3.0 to 3.3 Å apart.", "This is the lowest state found from nine collinear starts. The list's distances and energies, per Co, are from rougher runs with fewer k-points, on the structure relaxed from parallel spins. With the full k-points, and relaxed only where that promised a gain, this state lies 36 meV per Co below parallel spins. Relaxing this order promised next to no gain, so its structure is the one to which the parallel start relaxed. The list leaves out further states, from +44 up."]}}